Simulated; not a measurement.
{"series": "Ru(C2H5)Cp(CO)2* → Ru(C2H5)(CO)2* + (Cp)* (Cp is cyclopentadienyl, C5H5) on Ru(10-15)", "what_changes": "the layer that covers the face", "about": "These values are gathered from the members' own records, and the series may have further members that aren't given here. A pair of members is compared in the methods that have both. The methods disagree on it if two put it in opposite orders, each by more than any stated margin, and it's otherwise too close to tell if one is within that margin. Signs are counted likewise. A percentage is null where the mean size is within the margin. Agreement between methods doesn't show that they're right.", "quantities": [{"quantity": "the top above the free molecule, in eV", "methods_and_checks": ["Plane-wave PAW DFT. rev-vdW-DF2 made the structures and vibrations, from starts that learned potentials proposed, and r²SCAN+rVV10, optB88-vdW and RPBE are single points on those structures. optB88-vdW is close kin to rev-vdW-DF2, so their agreement shows little. RPBE has no dispersion, so it binds large fragments too weakly, to the slab and to each other. A star marks what is adsorbed. Energies are electronic, with no zero-point energy unless they say so. PET-MAD ran with D3 dispersion. A covered cell keeps its whole layer, and no barrier to getting through that is counted. Against 15 barriers of small molecules on Ru, Rh, Ir and NiAl, derived from measurements (three are those of functionals that match molecular beams, one of them RPBE), the mean absolute error was 0.41 eV (46% of the mean size) in rev-vdW-DF2, 0.50 (55%) in r²SCAN+rVV10, 0.35 (39%) in optB88-vdW and 0.16 (18%) in RPBE. On average rev-vdW-DF2 put the 7 from the gas 0.56 eV (77%) too low, the 5 splittings on the surface 0.29 eV (31%) too low and the 3 recombinations 0.28 eV (22%) too high. In rev-vdW-DF2, 29 differences between them of over 0.2 eV (0.87 on average) were 58% off, and 86% had the right sign. So rev-vdW-DF2 missed our pass mark (0.2 eV and 25%, with differences under 50% off and 85% right in sign). RPBE met it. Trends between faces are barely tested. No measured case had a halogen, a precursor or a large ligand, or was on Mo or a silicide. That check is of clean faces. Among spectators only two values were checked, water's binding among O on Ru and CO's barrier to burning among O on Rh (with 0.44 of a layer, against the measured 0.5), and the mean absolute error was 0.18 eV (20% of the mean size) in rev-vdW-DF2, 0.33 (37%) in r²SCAN+rVV10, 0.18 (21%) in optB88-vdW and 0.27 (30%) in RPBE. These are too few for a pass."], "members": [{"member": "none", "note": "On the lowest proposed path DFT couldn't converge this step's saddle, so the barrier is only an estimate, which may be too high or too low.", "rev-vdW-DF2": -2.8, "r²SCAN+rVV10": -3.31, "optB88-vdW": -2.75, "RPBE": -0.44}, {"member": "(Cp)*, 3 in the cell, or 1.8 a nm² (Cp is cyclopentadienyl, C5H5)", "note": "The reactants are still whole on both sides of this saddle, so it only changes how they're bound. Its own record lists doubts.", "rev-vdW-DF2": -1.82, "r²SCAN+rVV10": -2.39, "optB88-vdW": -1.75, "RPBE": 1.53}, {"member": "C2H5*, 7 in the cell, or 4.1 a nm²", "note": "The reactants are still whole on both sides of this saddle, so it only changes how they're bound. Its own record lists doubts.", "rev-vdW-DF2": -0.93, "r²SCAN+rVV10": -1.29, "optB88-vdW": -0.97, "RPBE": 2.51}, {"member": "CO*, 15 in the cell, or 8.9 a nm²", "note": "Its own record lists doubts.", "r²SCAN+rVV10": -2.02, "optB88-vdW": -0.69, "RPBE": 3.98}, {"member": "NH*, 15 in the cell, or 8.9 a nm²", "note": "On the lowest proposed path DFT couldn't converge this step's saddle, so the barrier is only an estimate, which may be too high or too low. Its own record lists doubts.", "rev-vdW-DF2": 1.02, "r²SCAN+rVV10": 0.82, "optB88-vdW": 0.9, "RPBE": 3.28}, {"member": "O*, 15 in the cell, or 8.9 a nm²", "note": "Its own record lists doubts. ", "rev-vdW-DF2": -0.15, "r²SCAN+rVV10": -0.5, "optB88-vdW": -0.25, "RPBE": 2.55}, {"member": "H*, 20 in the cell, or 11.8 a nm²", "note": "The reactants are still whole on both sides of this saddle, so it only changes how they're bound. Its own record lists doubts.", "rev-vdW-DF2": -1.02, "r²SCAN+rVV10": -1.47, "optB88-vdW": -0.82, "RPBE": 1.88}]}]}